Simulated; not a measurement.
{"film": "amorphous In–Ga–Zn oxide (In:Ga:Zn = 1:3:6)", "defect": "an oxygen vacancy", "method": "Plane-wave PAW DFT in VASP 6.6.1, with the potentials In_d, Ga_d_GW, Zn, O and H, at 450 eV, in a periodic amorphous cell of about 72 metal atoms, made self-consistent at the one k-point (¼, ¼, ¼). Each run begins with a rough one in PBEsol, which in a charged cell gives a BRMIX warning, as it starts from neutral atoms. Every run is a single point at a structure that r²SCAN relaxed in our DFT code, in a cell that a learned potential had quenched. A defect's structure is a minimum from a search about one site. It needn't be the lowest there, nor its charge the stable one. The cell has one defect for about 100 O, and a uniform background cancels any charge. Its O are matched to the perfect film's by the least movement, which also names any vacant site, and a distance from the defect is from the nearest of that site and its H. The O K edge is the absorption of X-rays by one O's 1s electron, in the dipole approximation, as the mean of three polarisations. The cell is made self-consistent, without spin, with a whole 1s electron or half of one taken from that O and from the cell, in the meta-GGA r²SCAN or LAK. With that density held, the empty levels are found at four special k-points. A line's energy is its level, plus the cost in total energy of the whole hole in the same functional, plus one constant for each method, which puts crystalline ZnO's highest peak at 537.6 eV, the median of seven published spectra, which span 1.1 eV. Lines are Gaussians, 1 eV wide at half height, and there are no vibrations or excitations of a second electron. Everything is for 528 to 548 eV. The edge is where the cross-section first reaches 0.25 Mb, the mean energy is weighted by it, and a peak is a maximum that stands out by 3% of the highest. An initial-state shift is the depth of r²SCAN's 1s level with no hole, less the mean in the perfect cell. For that, the levels of the half of the atoms that lie furthest from the defect are aligned with the perfect cell's. The O is the hydroxyl's, or at a vacancy the one within 4 Å whose level the vacancy changes most, up or down. It's compared with the O at the same site of the perfect film. A film's spectrum would be the mean over all its O. In, Ga and Zn count as bonded to O within 2.65, 2.35 and 2.5 Å, and to H within 2.45, 2.2 and 2.25, and H to O within 1.3.", "film's_making": "The film is modelled by 8 cubic, periodic and stoichiometric cells of 154 atoms, with no surface and no hydrogen of their own. A learned potential cooled each from a melt, at 10 K/ps from 1,900 to 700 K, at no pressure. r²SCAN relaxed the cells to zero pressure, though a cube keeps a shear stress of about 1 GPa, and aged them: it put a vacancy (neutral, and +2) or a proton at each O, or a hydride beside each metal atom, relaxed, undid that and relaxed again, and kept any form that was over 0.04 eV lower with no O–O or metal–metal bond. A wider search can still find lower ones. A sputtered or ALD film isn't made so, and its structure may differ.", "known_errors": "At three sites in r²SCAN with a whole hole, a 3×3×3 mesh in place of the four k-points changed the cross-section by 1% on average, and moved the edge and peaks by at most 0.1 eV, though a faint peak can come or go. No larger cell was tried, and no second code has repeated a spectrum.", "lab_check": "Six measured peaks of crystalline β-Ga₂O₃, In₂O₃ and Mg(OH)₂ were compared with our nearest ones. On the scale that we had fixed beforehand, from the highest peaks of ZnO and MgO, r²SCAN's with a whole hole were 1.0 eV off on average, or 30% of the peaks' spacing, which misses our bar of 15%. That matched different peaks of MgO, so after seeing the spectra we set the scale here on ZnO alone. On it the miss is 0.5 eV (15%) with a whole hole in either functional, which is no fresh test. Half a hole does as well on the oxides, but gives no separate first peak in the hydroxide. The heights weren't checked, and we found no measured spectrum of a film like these or of a defect.", "series": "O K edges: oxygen vacancies in amorphous In–Ga–Zn oxide (In:Ga:Zn = 1:3:6)", "cell": {"name": "cell 4, site 108", "atoms_with_no_defect": "In7 Ga21 Zn42 O84", "side_Å": 12.47, "film's_density_g/cm³": 5.44}, "charge": "0", "metals_about_the_vacant_site_in_the_perfect_film": "InGa2Zn", "atoms_within_4_Å_of_the_defect_or_described_below,_by_their_numbers_in_this_cell,_xyz_in_Å": "the vacant site: 0.00 0.00 0.00; Ga 20: 0.55 -1.51 -0.17; Ga 12: 0.36 0.63 -1.51; Zn 37: -1.77 0.11 0.21; O 126: 0.39 2.36 -0.95; O 97: 2.54 1.19 0.21; In 0: 1.20 2.10 1.44; O 73: -0.30 -2.60 1.10; O 93: -0.04 -2.44 -1.70; O 103: 2.45 -1.67 -0.34; O 147: -1.10 0.13 -2.79; O 135: -2.51 -1.52 -0.65; O 82: -2.43 1.62 -0.83; O 124: -2.41 0.59 1.92; Ga 21: -1.55 -1.59 -2.27; O 114: 1.61 0.17 -2.79; O 122: 0.61 1.00 3.08; Zn 32: -1.12 0.27 3.27; Zn 35: -1.27 3.29 -0.39; Zn 57: 3.46 -0.44 0.82; Zn 54: -2.07 -3.27 0.20; O 139: -0.30 3.54 1.60", "about_this_form": ["A wider search in r²SCAN has since found a lower form at this site and charge."], "O": "atom 97", "is": "the most changed O within 4 Å", "neighbours_(and_how_many_O_each_metal_has)": "Zn at 1.97 Å (4 O), Zn at 2.00 Å (4 O), In at 2.03 Å (5 O)", "from_the_defect_Å": 2.81, "in_the_perfect_film": "Zn at 1.95 Å (4 O), Zn at 1.97 Å (4 O), In at 2.03 Å (6 O)", "moved_from_there_Å": 0.22, "initial-state_shift_in_r²SCAN_eV": -0.36, "of_which_the_change_from_the_perfect_film_eV": 0.25, "absorption_in_the_perfect_film": {"cross-section_in_Mb_at_every_0.5_eV_from_528_eV": {"r²SCAN, whole hole": "0.00 0.00 0.00 0.00 0.03 0.10 0.23 0.42 0.57 0.69 0.76 0.80 0.86 0.86 0.70 0.50 0.39 0.37 0.42 0.52 0.62 0.71 0.67 0.58 0.54 0.58 0.64 0.62 0.58 0.58 0.57 0.52 0.48 0.42 0.41 0.42 0.42 0.43 0.46 0.46 0.40", "r²SCAN, half a hole": "0.00 0.00 0.00 0.02 0.05 0.14 0.29 0.47 0.58 0.67 0.73 0.84 1.01 1.03 0.82 0.60 0.48 0.46 0.51 0.61 0.74 0.76 0.68 0.64 0.64 0.67 0.71 0.71 0.71 0.70 0.70 0.68 0.59 0.53 0.52 0.50 0.48 0.53 0.58 0.52 0.44", "LAK, whole hole": "0.00 0.00 0.00 0.01 0.04 0.12 0.26 0.46 0.61 0.67 0.70 0.78 0.88 0.83 0.62 0.46 0.37 0.35 0.40 0.51 0.61 0.69 0.66 0.57 0.53 0.56 0.60 0.57 0.55 0.56 0.55 0.51 0.47 0.42 0.41 0.43 0.43 0.43 0.45 0.44 0.38"}, "peaks_in_eV_(and_Mb)": {"r²SCAN, whole hole": "534.3 (0.88), 538.6 (0.71), 541.1 (0.64), 547.3 (0.47)", "r²SCAN, half a hole": "534.3 (1.05), 538.3 (0.77), 541.3 (0.71), 547.0 (0.58)", "LAK, whole hole": "534.1 (0.88), 538.6 (0.70), 541.0 (0.60), 547.1 (0.45)"}, "edge_eV": {"r²SCAN, whole hole": 531.06, "r²SCAN, half a hole": 530.88, "LAK, whole hole": 530.98}, "mean_energy_eV": {"r²SCAN, whole hole": 538.88, "r²SCAN, half a hole": 539.03, "LAK, whole hole": 538.84}}, "absorption_with_the_defect": {"cross-section_in_Mb_at_every_0.5_eV_from_528_eV": {"r²SCAN, whole hole": "0.00 0.00 0.00 0.00 0.04 0.18 0.38 0.49 0.53 0.59 0.74 0.89 0.97 0.86 0.61 0.44 0.37 0.37 0.41 0.51 0.63 0.64 0.60 0.58 0.63 0.72 0.69 0.55 0.44 0.42 0.41 0.38 0.40 0.43 0.42 0.42 0.43 0.43 0.43 0.46 0.47", "r²SCAN, half a hole": "0.00 0.00 0.00 0.01 0.08 0.25 0.45 0.54 0.56 0.66 0.81 0.97 1.11 1.00 0.72 0.53 0.47 0.46 0.50 0.64 0.75 0.72 0.63 0.60 0.72 0.85 0.80 0.66 0.59 0.55 0.48 0.47 0.50 0.50 0.49 0.49 0.48 0.47 0.51 0.53 0.51", "LAK, whole hole": "0.00 0.00 0.00 0.01 0.06 0.23 0.40 0.50 0.53 0.57 0.72 0.90 0.97 0.81 0.54 0.40 0.35 0.35 0.40 0.51 0.62 0.62 0.59 0.57 0.61 0.69 0.64 0.50 0.42 0.42 0.40 0.37 0.40 0.42 0.41 0.42 0.43 0.44 0.44 0.45 0.44"}, "peaks_in_eV_(and_Mb)": {"r²SCAN, whole hole": "534.0 (0.97), 538.2 (0.65), 540.6 (0.73)", "r²SCAN, half a hole": "534.1 (1.11), 538.1 (0.76), 540.6 (0.85), 544.1 (0.50)", "LAK, whole hole": "533.9 (0.97), 538.2 (0.63), 540.6 (0.70)"}, "edge_eV": {"r²SCAN, whole hole": 530.66, "r²SCAN, half a hole": 530.51, "LAK, whole hole": 530.56}, "mean_energy_eV": {"r²SCAN, whole hole": 538.65, "r²SCAN, half a hole": 538.69, "LAK, whole hole": 538.62}}, "change_from_the_perfect_film_eV": {"edge": {"r²SCAN, whole hole": -0.4, "r²SCAN, half a hole": -0.37, "LAK, whole hole": -0.42}, "mean energy": {"r²SCAN, whole hole": -0.24, "r²SCAN, half a hole": -0.34, "LAK, whole hole": -0.22}}, "run_times": ["r²SCAN ground state, with core levels and field gradients, in VASP, 2 runs (153 to 154 atoms): 312 to 477 s each on 16 vCPUs (AMD EPYC, Intel Xeon).", "r²SCAN single point with a core hole, and its absorption at that density, in VASP, 2 runs (153 to 154 atoms): 1,369 to 1,531 s each on 16 vCPUs (Intel Xeon).", "r²SCAN single point with half a core hole, and its absorption at that density, in VASP, 2 runs (153 to 154 atoms): 1,113 to 1,482 s each on 16 vCPUs (AMD EPYC, Intel Xeon).", "LAK single point with a core hole, and its absorption at that density, in VASP, 2 runs (153 to 154 atoms): 1,502 to 2,503 s each on 16 vCPUs (AMD EPYC, Intel Xeon).", "LAK ground state, with core levels and field gradients, in VASP, 2 runs (153 to 154 atoms): 521 to 527 s each on 16 vCPUs (Intel Xeon)."]}